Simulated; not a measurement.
{"material": "Au(111) on B₂O₃(01−11) (trigonal boria structure)", "family": "metal films on oxides and halides", "design": {"metal": "Au(111)", "substrate": "B2O3(01-11)"}, "interface": "Au(111) on B₂O₃(01−11) (trigonal boria structure)", "metal_structure": "fcc", "model": "A clean film on a clean face, at 0 K. It is strained to a common cell with at least six of its atoms to a layer, and never to a smaller one or a multiple of that, even where the two lattices match, so it usually meets the face at many different sites. The work of adhesion is the work to part them, or twice the metal's surface energy if that is less. The contact angle follows from it by the Young–Dupré equation.", "method": "r²SCAN+rVV10 with PAW at 450 eV, in the DFT code. The learned potential PET-MAD searched for the face's reconstruction and the film's placing, and DFT relaxed the lowest that it found, with the ceramic's lower half held and the film's outer layers rigid. There is no dipole correction. Each material's crystal and surface energy, and an insulator's band edges, were calculated once beforehand, and aren't among this design's timed runs.", "check_against_measurements": {"summary": "The work of adhesion was compared with published wetting, mostly read at second hand (Harding 1970, Ogino 1973, Li 1992, Gladkikh 2015, and others). Nearly all is of liquid drops, whose works were divided by 0.78, the median ratio of the liquids' measured tensions to the calculated surface energies. On 46 pairs, changes were 0.73 J/m² off, against 0.84 for predicting none, but changes of substrate alone were no better than predicting none, and Fe, Co and Ni on silica came out about 1 J/m² too low. So the least change is supported only for a change of metal. A single contact angle, fitted to all pairs, does better, at 0.60. Pairs that reacted in the laboratory were left out, though some are allowed here, such as Ti on MgO. The angle was not scored, and the height and the barrier are unchecked. Three pairs that were found later, on Y₂O₃ and BaTiO₃, were missed by 0.4 to 0.6 J/m², and leave those figures nearly as they are. Only 16 of the listed crystals were compared, so the rest are unchecked, as are films of Sb, Bi and compounds.", "properties": {"work of adhesion": {"bar": "missed, with an error in a change of 0.73 J/m² where at most 0.45 was allowed, and 73% of signs right where 80% were needed", "least_change_taken_as_resolved": "0.8 J/m²"}}, "failed": {"a work of adhesion's change between two substrates": "an error in a change of 0.68 J/m², against a bar of 0.45 and 0.60 for predicting no change"}}, "work_of_adhesion_J_per_m2": 0.34, "work_to_part_J_per_m2": 0.34, "work_to_part_before_sides_relax_J_per_m2": 0.35, "work_to_part_by_PET_MAD_J_per_m2": 0.04, "given_back_as_sides_relax_J_per_m2": {"film": 0.0, "ceramic": 0.01}, "contact_angle_degrees": 136, "metal_surface_energy_J_per_m2": 1.22, "ceramic_surface_energy_mean_of_both_faces_J_per_m2": 0.57, "first_layer_above_highest_ceramic_atom_angstrom": 2.76, "first_layer_to_nearest_ceramic_atom": {"Au–O": {"least_angstrom": 2.84, "mean_angstrom": 3.39, "film_atoms": 16, "film_atoms_near_the_least": 4, "near_means_within_angstrom": 0.35}, "Au–B": {"least_angstrom": 3.31, "mean_angstrom": 3.79, "film_atoms": 16, "film_atoms_near_the_least": 4, "near_means_within_angstrom": 0.35}}, "in_the_top_angstrom_of_a_cell_of_the_bare_face": "4 O and 3 B", "area_angstrom2": 117.2, "film_principal_strains": [0.0642, -0.0546], "angle_as_laid_between_film_shortest_in_plane_bond_and_face_shortest_repeat_degrees": 11.3, "k_mesh": [3, 3, 1], "electron_barrier_with_HSE06_edges_eV": 3.84, "ceramic_HSE06_gap_on_its_mesh_eV": 8.53, "barrier_range_over_the_middle_atoms_eV": 0.3, "barrier_definition": "The bulk's HSE06 conduction edge, lined up on the electrostatic potential at the slab's middle atoms, less the slab's r²SCAN+rVV10 Fermi level. The range is the span of those atoms' line-ups. That span is between single sites of a thin, relaxed slab, and isn't the mean's error. In 173 test designs the innermost atoms alone moved the mean by at most about 0.25 eV.", "bulk_HSE06_and_r2SCAN_edges_seconds_on_16_CPUs": 144, "crystals": ["B₂O₃ is indexed in P3121, with a = 4.324 Å, c = 8.221 Å, as DFT relaxed it. It started from the Crystallography Open Database's entry 1510796, which PET-MAD relaxed first."], "structure_relaxed_by_PET_MAD": {"cell_angstrom": [[-6.486, 9.034, 0.0], [-6.486, -9.034, 0.0], [0.0, 0.0, 30.452]], "elements": ["O", "O", "O", "B", "B", "B", "O", "O", "O", "O", "O", "O", "B", "B", "B", "O", "O", "O", "B", "B", "B", "O", "O", "O", "B", "B", "B", "O", "O", "O", "B", "B", "B", "O", "O", "O", "O", "O", "O", "B", "B", "B", "O", "O", "O", "O", "O", "O", "B", "B", "B", "O", "O", "O", "O", "O", "O", "B", "B", "B", "O", "O", "O", "B", "B", "B", "O", "O", "O", "B", "B", "B", "O", "O", "O", "B", "B", "B", "O", "O", "O", "O", "O", "O", "B", "B", "B", "O", "O", "O", "O", "O", "O", "B", "B", "B", "O", "O", "O", "O", "O", "O", "B", "B", "B", "O", "O", "O", "B", "B", "B", "O", "O", "O", "B", "B", "B", "O", "O", "O", "B", "B", "B", "O", "O", "O", "O", "O", "O", "B", "B", "B", "O", "O", "O", "Au", "Au", "Au", "Au", "Au", "Au", "Au", "Au", "Au", "Au", "Au", "Au", "Au", "Au", "Au", "Au", "Au", "Au", "Au", "Au", "Au", "Au", "Au", "Au", "Au", "Au", "Au", "Au", "Au", "Au", "Au", "Au", "Au", "Au", "Au", "Au", "Au", "Au", "Au", "Au", "Au", "Au", "Au", "Au", "Au", "Au", "Au", "Au", "Au", "Au", "Au", "Au", "Au", "Au", "Au", "Au", "Au", "Au", "Au", "Au", "Au", "Au", "Au", "Au"], "positions_angstrom": [[-6.876, 1.654, 5.5], [-2.552, 1.654, 5.5], [-11.2, 1.654, 5.5], [-6.295, 0.506, 5.929], [-1.971, 0.506, 5.929], [-10.619, 0.506, 5.929], [-2.619, -0.705, 5.776], [-11.267, -0.705, 5.776], [-6.943, -0.705, 5.776], [-8.33, 3.383, 6.043], [-4.006, 3.383, 6.043], [-6.168, -5.652, 6.043], [-7.436, 2.461, 6.46], [-3.112, 2.461, 6.46], [-5.274, -6.573, 6.46], [-5.858, 4.724, 6.381], [-8.02, -4.31, 6.381], [-3.696, -4.31, 6.381], [-8.817, 4.572, 6.436], [-4.493, 4.572, 6.436], [-6.655, -4.462, 6.436], [-5.186, 0.568, 6.755], [-0.862, 0.568, 6.755], [-9.51, 0.568, 6.755], [-6.646, 5.764, 6.763], [-8.808, -3.27, 6.763], [-4.484, -3.27, 6.763], [-8.018, 5.652, 6.752], [-10.18, -3.382, 6.752], [-5.857, -3.382, 6.752], [-2.884, -1.299, 6.985], [-11.532, -1.299, 6.985], [-7.208, -1.299, 6.985], [-6.144, 6.954, 7.182], [-8.306, -2.08, 7.182], [-3.982, -2.08, 7.182], [-7.13, 2.213, 7.79], [-2.806, 2.213, 7.79], [-4.968, -6.821, 7.79], [-5.494, 0.044, 7.98], [-1.17, 0.044, 7.98], [-9.818, 0.044, 7.98], [-2.213, -0.85, 8.108], [-10.861, -0.85, 8.108], [-6.537, -0.85, 8.108], [-8.79, 3.432, 8.932], [-4.467, 3.432, 8.932], [-6.629, -5.603, 8.932], [-7.719, 2.578, 8.971], [-3.395, 2.578, 8.971], [-5.557, -6.456, 8.971], [-4.79, 0.453, 9.068], [-0.466, 0.453, 9.068], [-9.113, 0.453, 9.068], [-6.159, 4.891, 9.532], [-8.321, -4.143, 9.532], [-3.997, -4.143, 9.532], [-9.447, 4.095, 9.93], [-5.123, 4.095, 9.93], [-7.285, -4.939, 9.93], [-8.012, 6.233, 9.938], [-10.174, -2.801, 9.938], [-5.85, -2.801, 9.938], [-6.65, 6.078, 9.995], [-8.811, -2.956, 9.995], [-4.488, -2.956, 9.995], [-7.139, 2.162, 10.154], [-2.815, 2.162, 10.154], [-4.977, -6.872, 10.154], [-2.324, -1.738, 10.267], [-10.972, -1.738, 10.267], [-6.648, -1.738, 10.266], [-3.688, -1.893, 10.332], [-5.849, 7.142, 10.331], [-8.011, -1.892, 10.331], [-5.087, 0.192, 10.388], [-0.764, 0.191, 10.388], [-9.411, 0.192, 10.388], [-1.819, -0.577, 10.79], [-10.466, -0.577, 10.79], [-6.143, -0.577, 10.79], [-9.112, 3.883, 11.242], [-4.784, 3.885, 11.241], [-6.946, -5.148, 11.242], [-7.69, 1.713, 11.334], [-3.366, 1.713, 11.333], [-5.529, -7.321, 11.333], [-8.744, 0.845, 11.386], [-4.42, 0.844, 11.386], [-6.583, -8.19, 11.385], [-6.508, 5.203, 12.233], [-8.67, -3.828, 12.233], [-4.347, -3.83, 12.236], [-5.476, 4.293, 12.329], [-7.638, -4.738, 12.329], [-9.804, 4.291, 12.331], [-7.1, 2.073, 12.526], [-2.775, 2.075, 12.523], [-11.428, 2.077, 12.524], [-8.283, 6.396, 13.2], [-10.445, -2.635, 13.198], [-6.119, -2.632, 13.202], [-7.182, 5.614, 13.364], [-9.343, -3.415, 13.363], [-5.011, -3.405, 13.368], [-3.673, -1.35, 13.661], [-5.834, 7.681, 13.681], [-7.995, -1.35, 13.674], [-2.299, -1.461, 13.647], [-10.946, -1.461, 13.655], [-6.622, -1.456, 13.648], [-9.492, 3.738, 13.547], [-5.16, 3.742, 13.544], [-7.324, -5.288, 13.546], [-6.636, 8.764, 13.962], [-8.797, -0.27, 13.965], [-4.472, -0.267, 13.952], [-1.512, -0.421, 14.035], [-10.159, -0.424, 14.048], [-5.835, -0.413, 14.026], [-7.4, 1.832, 13.849], [-3.076, 1.833, 13.846], [-5.252, -7.192, 13.846], [-8.315, 0.942, 14.296], [-3.984, 0.94, 14.294], [-6.153, -8.093, 14.294], [-6.92, 4.981, 14.561], [-9.083, -4.046, 14.562], [-4.74, -4.026, 14.57], [-6.253, 3.785, 14.381], [-8.417, -5.244, 14.382], [-4.098, -5.236, 14.385], [-6.814, 2.625, 14.818], [-2.494, 2.63, 14.816], [-4.685, -6.386, 14.814], [-8.522, 1.013, 17.745], [-10.102, 3.3, 17.8], [-11.362, 0.456, 17.743], [-12.551, -2.342, 17.731], [-7.277, 3.878, 17.787], [-11.738, 5.549, 17.75], [-12.961, 2.727, 17.768], [-14.195, -0.104, 17.729], [-8.906, 6.13, 17.745], [-13.37, 7.8, 17.715], [-14.57, 4.996, 17.777], [-15.818, 2.156, 17.76], [-10.546, 8.37, 17.73], [-9.72, -1.788, 17.728], [-17.413, 4.437, 17.761], [-12.171, 10.626, 17.759], [-7.248, 2.177, 20.184], [-8.855, 4.45, 20.201], [-10.083, 1.606, 20.186], [-11.288, -1.208, 20.186], [-12.5, -4.021, 20.194], [-10.477, 6.707, 20.186], [-11.699, 3.874, 20.194], [-12.919, 1.045, 20.182], [-14.124, -1.764, 20.188], [-12.108, 8.956, 20.183], [-13.309, 6.14, 20.188], [-14.541, 3.304, 20.186], [-15.756, 0.486, 20.179], [-14.938, 8.389, 20.182], [-16.149, 5.575, 20.193], [-17.378, 2.743, 20.181], [-5.952, 3.33, 22.584], [-7.573, 5.589, 22.584], [-8.789, 2.766, 22.584], [-10.005, -0.058, 22.584], [-11.221, -2.881, 22.584], [-9.194, 7.847, 22.584], [-10.411, 5.024, 22.584], [-11.627, 2.201, 22.584], [-12.843, -0.622, 22.584], [-10.816, 10.106, 22.584], [-12.032, 7.283, 22.584], [-13.248, 4.46, 22.584], [-14.464, 1.636, 22.584], [-13.653, 9.541, 22.584], [-14.87, 6.718, 22.584], [-16.086, 3.895, 22.584], [-8.654, 1.072, 24.952], [-10.275, 3.33, 24.952], [-11.492, 0.507, 24.952], [-12.708, -2.316, 24.952], [-7.438, 3.895, 24.952], [-11.897, 5.589, 24.952], [-13.113, 2.766, 24.952], [-14.329, -0.058, 24.952], [-9.059, 6.153, 24.952], [-13.518, 7.847, 24.952], [-14.734, 5.024, 24.952], [-15.95, 2.201, 24.952], [-10.681, 8.412, 24.952], [-9.87, -1.751, 24.952], [-17.572, 4.46, 24.952], [-12.302, 10.67, 24.952]]}, "structure_relaxed_by_DFT": {"cell_angstrom": [[-6.486, 9.034, 0.0], [-6.486, -9.034, 0.0], [0.0, 0.0, 30.452]], "elements": ["O", "O", "O", "B", "B", "B", "O", "O", "O", "O", "O", "O", "B", "B", "B", "O", "O", "O", "B", "B", "B", "O", "O", "O", "B", "B", "B", "O", "O", "O", "B", "B", "B", "O", "O", "O", "O", "O", "O", "B", "B", "B", "O", "O", "O", "O", "O", "O", "B", "B", "B", "O", "O", "O", "O", "O", "O", "B", "B", "B", "O", "O", "O", "B", "B", "B", "O", "O", "O", "B", "B", "B", "O", "O", "O", "B", "B", "B", "O", "O", "O", "O", "O", "O", "B", "B", "B", "O", "O", "O", "O", "O", "O", "B", "B", "B", "O", "O", "O", "O", "O", "O", "B", "B", "B", "O", "O", "O", "B", "B", "B", "O", "O", "O", "B", "B", "B", "O", "O", "O", "B", "B", "B", "O", "O", "O", "O", "O", "O", "B", "B", "B", "O", "O", "O", "Au", "Au", "Au", "Au", "Au", "Au", "Au", "Au", "Au", "Au", "Au", "Au", "Au", "Au", "Au", "Au", "Au", "Au", "Au", "Au", "Au", "Au", "Au", "Au", "Au", "Au", "Au", "Au", "Au", "Au", "Au", "Au", "Au", "Au", "Au", "Au", "Au", "Au", "Au", "Au", "Au", "Au", "Au", "Au", "Au", "Au", "Au", "Au", "Au", "Au", "Au", "Au", "Au", "Au", "Au", "Au", "Au", "Au", "Au", "Au", "Au", "Au", "Au", "Au"], "positions_angstrom": [[-6.876, 1.654, 5.5], [-2.552, 1.654, 5.5], [-11.2, 1.654, 5.5], [-6.295, 0.506, 5.929], [-1.971, 0.506, 5.929], [-10.619, 0.506, 5.929], [-2.619, -0.705, 5.776], [-11.267, -0.705, 5.776], [-6.943, -0.705, 5.776], [-8.33, 3.383, 6.043], [-4.006, 3.383, 6.043], [-6.168, -5.652, 6.043], [-7.436, 2.461, 6.46], [-3.112, 2.461, 6.46], [-5.274, -6.573, 6.46], [-5.858, 4.724, 6.381], [-8.02, -4.31, 6.381], [-3.696, -4.31, 6.381], [-8.817, 4.572, 6.436], [-4.493, 4.572, 6.436], [-6.655, -4.462, 6.436], [-5.186, 0.568, 6.755], [-0.862, 0.568, 6.755], [-9.51, 0.568, 6.755], [-6.646, 5.764, 6.763], [-8.808, -3.27, 6.763], [-4.484, -3.27, 6.763], [-8.018, 5.652, 6.752], [-10.18, -3.382, 6.752], [-5.857, -3.382, 6.752], [-2.884, -1.299, 6.985], [-11.532, -1.299, 6.985], [-7.208, -1.299, 6.985], [-6.144, 6.954, 7.182], [-8.306, -2.08, 7.182], [-3.982, -2.08, 7.182], [-7.13, 2.213, 7.79], [-2.806, 2.213, 7.79], [-4.968, -6.821, 7.79], [-5.494, 0.044, 7.98], [-1.17, 0.044, 7.98], [-9.818, 0.044, 7.98], [-2.213, -0.85, 8.108], [-10.861, -0.85, 8.108], [-6.537, -0.85, 8.108], [-8.79, 3.432, 8.932], [-4.467, 3.432, 8.932], [-6.629, -5.603, 8.932], [-7.719, 2.578, 8.971], [-3.395, 2.578, 8.971], [-5.557, -6.456, 8.971], [-4.79, 0.453, 9.068], [-0.466, 0.453, 9.068], [-9.113, 0.453, 9.068], [-6.159, 4.891, 9.532], [-8.321, -4.143, 9.532], [-3.997, -4.143, 9.532], [-9.447, 4.095, 9.93], [-5.123, 4.095, 9.93], [-7.285, -4.939, 9.93], [-8.012, 6.233, 9.938], [-10.174, -2.801, 9.938], [-5.85, -2.801, 9.938], [-6.65, 6.078, 9.995], [-8.811, -2.956, 9.995], [-4.488, -2.956, 9.995], [-7.139, 2.162, 10.154], [-2.815, 2.162, 10.154], [-4.977, -6.872, 10.154], [-2.324, -1.736, 10.271], [-10.972, -1.736, 10.27], [-6.648, -1.736, 10.271], [-3.689, -1.887, 10.319], [-5.851, 7.148, 10.319], [-8.013, -1.887, 10.319], [-5.092, 0.201, 10.392], [-0.768, 0.201, 10.392], [-9.416, 0.201, 10.392], [-1.821, -0.574, 10.789], [-10.468, -0.574, 10.789], [-6.144, -0.574, 10.789], [-9.11, 3.88, 11.241], [-4.783, 3.881, 11.239], [-6.948, -5.153, 11.24], [-7.698, 1.732, 11.337], [-3.374, 1.732, 11.337], [-5.536, -7.303, 11.336], [-8.755, 0.862, 11.386], [-4.43, 0.863, 11.386], [-6.593, -8.172, 11.386], [-6.506, 5.212, 12.214], [-8.67, -3.822, 12.216], [-4.347, -3.823, 12.216], [-5.471, 4.306, 12.33], [-7.636, -4.729, 12.332], [-9.799, 4.304, 12.332], [-7.108, 2.106, 12.518], [-2.782, 2.106, 12.517], [-11.431, 2.106, 12.516], [-8.281, 6.423, 13.166], [-10.444, -2.609, 13.168], [-6.122, -2.609, 13.164], [-7.179, 5.645, 13.344], [-9.345, -3.391, 13.345], [-5.018, -3.384, 13.345], [-3.677, -1.331, 13.643], [-5.838, 7.704, 13.648], [-8.002, -1.328, 13.644], [-2.303, -1.44, 13.628], [-10.95, -1.437, 13.63], [-6.628, -1.437, 13.625], [-9.483, 3.773, 13.555], [-5.151, 3.774, 13.55], [-7.319, -5.262, 13.553], [-6.638, 8.787, 13.951], [-8.8, -0.245, 13.951], [-4.477, -0.248, 13.948], [-1.517, -0.4, 14.022], [-10.164, -0.396, 14.02], [-5.841, -0.397, 14.014], [-7.41, 1.866, 13.846], [-3.087, 1.862, 13.844], [-5.254, -7.165, 13.842], [-8.314, 0.964, 14.286], [-3.992, 0.962, 14.279], [-6.155, -8.071, 14.278], [-6.914, 5.03, 14.541], [-9.087, -4.012, 14.542], [-4.751, -3.993, 14.546], [-6.249, 3.83, 14.387], [-8.416, -5.208, 14.391], [-4.095, -5.199, 14.392], [-6.831, 2.672, 14.799], [-2.509, 2.663, 14.804], [-4.69, -6.353, 14.797], [-8.505, 0.998, 17.561], [-10.058, 3.303, 17.612], [-11.34, 0.428, 17.548], [-12.513, -2.351, 17.523], [-7.236, 3.865, 17.613], [-11.696, 5.56, 17.554], [-12.925, 2.714, 17.583], [-14.169, -0.124, 17.537], [-8.862, 6.118, 17.534], [-13.343, 7.801, 17.523], [-14.516, 4.994, 17.571], [-15.785, 2.142, 17.582], [-10.511, 8.348, 17.531], [-9.682, -1.801, 17.526], [-17.374, 4.43, 17.563], [-12.135, 10.6, 17.576], [-7.25, 2.167, 19.935], [-8.84, 4.456, 19.95], [-10.091, 1.6, 19.93], [-11.286, -1.214, 19.933], [-12.484, -4.01, 19.938], [-10.466, 6.704, 19.932], [-11.69, 3.88, 19.937], [-12.92, 1.04, 19.927], [-14.12, -1.768, 19.929], [-12.105, 8.946, 19.931], [-13.296, 6.145, 19.936], [-14.535, 3.309, 19.931], [-15.756, 0.482, 19.927], [-14.939, 8.382, 19.93], [-16.133, 5.578, 19.933], [-17.377, 2.748, 19.928], [-5.976, 3.334, 22.276], [-7.598, 5.593, 22.276], [-8.814, 2.77, 22.276], [-10.03, -0.053, 22.276], [-11.246, -2.876, 22.276], [-9.219, 7.852, 22.276], [-10.435, 5.028, 22.276], [-11.651, 2.205, 22.276], [-12.867, -0.618, 22.276], [-10.84, 10.11, 22.276], [-12.056, 7.287, 22.276], [-13.272, 4.464, 22.276], [-14.489, 1.641, 22.276], [-13.678, 9.545, 22.276], [-14.894, 6.722, 22.276], [-16.11, 3.899, 22.276], [-8.678, 1.076, 24.643], [-10.3, 3.334, 24.643], [-11.516, 0.511, 24.643], [-12.732, -2.312, 24.643], [-7.462, 3.899, 24.643], [-11.921, 5.593, 24.643], [-13.137, 2.77, 24.643], [-14.353, -0.053, 24.643], [-9.084, 6.158, 24.643], [-13.543, 7.852, 24.643], [-14.759, 5.028, 24.643], [-15.975, 2.205, 24.643], [-10.705, 8.416, 24.643], [-9.894, -1.747, 24.643], [-17.596, 4.464, 24.643], [-12.327, 10.675, 24.643]]}, "run_times": ["search of a film's placings with PET-MAD (199 atoms): 131 s on 16 vCPUs (AMD EPYC).", "r²SCAN+rVV10 relaxation of a slab, 5 runs (64 to 199 atoms): 100 to 911 s each on 16 vCPUs (AMD EPYC, Intel Xeon).", "r²SCAN+rVV10 levels of a slab (199 atoms): 213 s on 16 vCPUs (AMD EPYC)."]}